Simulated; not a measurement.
{"formula": "CaBiVO5", "space_group": "Pbca", "property": "surface energy and band edges", "of": {"face": "(0 1 1)", "termination": "O, with CaV at 0.11 Å beneath it as cut"}, "method": {"name": "r²SCAN on a slab, with HSE06 for the band edges that are marked so", "program": "dft", "known_error": "In our tests on ten faces, ionisation energies were on average 0.4 eV off in HSE06 and 0.8 in r²SCAN, and up to 1.1 and 1.7 too low (MgO), and seven faces' affinities 0.3 and 0.4 eV off on average, and up to 0.9 and 1.2; the surface energy is untested."}, "notes": ["The band edges are the crystal's own, and leave out the face's states in the gap.", "The cut breaks 7.7 Ca–O (2.37 to 2.51 Å), 1.9 Bi–O (2.33 Å) and 1.9 V–O (1.75 Å) bonds per nm², for the two new faces together.", "The slab is bare and stoichiometric. A learned potential (PET-OMat) chose its cut and starting positions, from which r²SCAN relaxed it, with its middle held. A reconstruction may have been missed.", "The remaining notes are on the crystal's structure and ground state.", "With spin–orbit coupling a gap in r²SCAN is usually too narrow, so it needn't be nearer the real one than the gap without."], "caution": "The crystal's structure or ground state is in some doubt; see the notes after the results.", "structure": {"cell": {"a": 5.442, "b": 15.605, "c": 11.184}, "sites": [["Ca", "8c", 0.0059, 0.0527, 0.1408], ["Bi", "8c", 0.044, 0.7326, 0.1526], ["V", "8c", 0.0125, 0.0979, 0.5964], ["O", "8c", 0.0544, 0.1944, 0.6737], ["O", "8c", 0.1246, 0.5237, 0.8172], ["O", "8c", 0.1707, 0.623, 0.0254], ["O", "8c", 0.2057, 0.5669, 0.5476], ["O", "8c", 0.2445, 0.1555, 0.2682]], "relaxed_in": "r²SCAN", "starting_structure": "a measured one from the Crystallography Open Database", "slab": {"atoms": 192, "thickness_A": 27.3, "surface_cell": {"a": 5.44, "b": 19.2, "gamma": 90.0}}}, "values": {"surface_energy_J_per_m2": 0.8, "ionisation_energy_eV": 6.34, "electron_affinity_eV": 2.71, "ionisation_energy_hse06_eV": 6.89, "electron_affinity_hse06_eV": 2.27, "gap_at_face_eV": 2.05, "filled_surface_states_above_valence_top_eV": 1.01, "empty_surface_states_below_conduction_bottom_eV": 0.57, "tensile_surface_stress_averaged_over_directions_N_per_m": -0.4, "outer_atoms_move_out_from_slab_middle_A": {"O": 0.19}}, "ground_state": {"method": "r²SCAN", "program": "dft", "energy_above_hull_meV_per_atom": 0, "magnetic_order": "none"}, "notes_on_the_results": {"notes": ["Relaxing forms new V–O bonds of 1.88 Å in place of severed ones.", "The values leave out spin–orbit coupling, which takes the crystal's gap from 3.63 to 3.47 eV, and can move both band edges.", "Another cut of this face gives 0.75 J/m².", "The remaining notes are on the crystal's structure and ground state.", "Learned potentials relaxed some other structures of this formula and put them higher, and DFT didn't calculate them, so one may still be lower.", "The ground state's band edges weren't searched for again with spin–orbit coupling, so its gap with that may be too wide.", "Without spin–orbit coupling, a wide gap in r²SCAN of an oxide of Bi is typically within about 10% of the measured edge of absorption."]}, "run_times": {"this_property": ["The learned potential PET-OMat, first guess at the structure, which DFT may not use (64 atoms): 13 s on 4 vCPUs (AMD EPYC).", "The learned potential PET-OMat, screening and relaxations of candidate slabs, 4 runs: from 4.3 min (at most 128 atoms, 1 face) to 20 min (at most 128 atoms, 7 faces) on 16 vCPUs, summing to 47 min.", "r²SCAN relaxation in a fixed cell, 10 runs (cell with vacuum): from 28 s (64 atoms, 6 k-points, 7 steps) to 9.5 min (192 atoms, 3 k-points, 8 steps) on 16 vCPUs, summing to 25 min.", "r²SCAN single point, 18 runs: from 11 s (64 atoms, 3 k-points, cell with vacuum) to 4.8 min (192 atoms, 8 k-points, cell with vacuum) on 16 vCPUs, summing to 22 min.", "r²SCAN single point with band energies, 5 runs (8 k-points, cell with vacuum): from 85 s (128 atoms, bands at 18 k-points) to 11 min (192 atoms, bands at 13 k-points) on 16 vCPUs, summing to 24 min.", "r²SCAN single point with band energies, 2 runs (64 atoms, bands at 1 k-point): 29 s (6 k-points) and 37 s (8 k-points) on 4 vCPUs (Intel Xeon).", "HSE06 single point with band energies (64 atoms, 6 k-points, bands at 2 k-points): 48 s on 32 vCPUs (Intel Xeon).", "HSE06 single point, 5 runs (cell with vacuum): from 1.9 min (64 atoms, 6 k-points) to 12 min (128 atoms, 3 k-points) on 16 vCPUs, summing to 29 min.", "Together these used 40 vCPU-hours.", "These runs were for 5 cuts of its faces together."]}}